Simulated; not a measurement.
{"formula": "WS2", "space_group": "P6_3/mmc", "property": "Seebeck coefficient against doping and temperature", "of": {"carriers": "electrons"}, "method": {"name": "Boltzmann equation at a constant relaxation time, on r²SCAN's bands with spin–orbit coupling and without rVV10", "program": "The DFT code and BoltzTraP2 26.3.1", "known_error": "In our only tests with gaps over 1 eV in r²SCAN, on three oxides and TiCoSb, whose gaps reach 2.2 eV, it fell short of all 14 measured coefficients, typically by a third. Our checks add no k-points between the lines that a note describes, so a value can occasionally be off by several times what they show, above all where many bands cross near an edge, as in a supercell."}, "notes": ["Each mass is that of one parabolic band with as many electrons and the same conductivity or Seebeck coefficient. Those are of the electrons alone, and count the undoped crystal's own among them.", "The values without an axis are for grains of all orientations side by side.", "While one sign of carrier conducts, the coefficient depends on how the relaxation time changes with energy, and not on its length. The second set of values has scattering in proportion to the density of states, which in doped crystals missed measurements by more, nearly always falling short, and sometimes had the wrong sign.", "Doping only moves the Fermi level in the static crystal's bands, which is crude at 10²¹ per cm³. Phonon drag and polarons are left out, and whether the crystal can be so doped or so heated isn't calculated.", "The remaining notes are on the crystal's structure and ground state.", "The gap in r²SCAN+rVV10 is typically 20 to 30% too narrow, by our tests."], "caution": "Some of these results are doubtful; see the notes after them.", "values": {"net_doping_per_cm3": [1e+18, 1e+19, 1e+20, 1e+21], "seebeck_coefficient_microvolt_per_K": {"300 K": [-577, -380, -193, -75], "600 K": [-684, -486, -292, -129], "900 K": [-706, -544, -348, -166]}, "seebeck_coefficient_with_scattering_by_density_of_states_microvolt_per_K": {"300 K": [-524, -328, -143, -27], "600 K": [-613, -415, -222, -69], "900 K": [-490, -471, -277, -106]}, "seebeck_coefficient_by_axis_microvolt_per_K": {"a": {"300 K": [-579, -382, -196, -83], "600 K": [-693, -495, -302, -139], "900 K": [-718, -555, -360, -176]}, "c": {"300 K": [-572, -375, -187, -53], "600 K": [-661, -463, -268, -96], "900 K": [-670, -512, -316, -133]}}, "conductivity_over_relaxation_time_1e18_per_ohm_m_s": {"300 K": [0.048, 0.48, 4.7, 42], "600 K": [0.044, 0.44, 4.4, 40], "900 K": [0.042, 0.4, 4.0, 37]}, "conductivity_over_relaxation_time_by_axis_1e18_per_ohm_m_s": {"a": {"300 K": [0.048, 0.48, 4.7, 46], "600 K": [0.047, 0.47, 4.6, 45], "900 K": [0.046, 0.45, 4.4, 43]}, "c": {"300 K": [0.047, 0.47, 4.6, 34], "600 K": [0.039, 0.39, 3.8, 29], "900 K": [0.033, 0.31, 3.0, 24]}}, "undoped_seebeck_coefficient_microvolt_per_K": {"600 K": -114, "900 K": -73}, "undoped_seebeck_coefficient_with_scattering_by_density_of_states_microvolt_per_K": {"600 K": 662, "900 K": 484}, "undoped_seebeck_coefficient_by_axis_microvolt_per_K": {"a": {"600 K": -116, "900 K": -99}, "c": {"600 K": null, "900 K": null}}, "undoped_conductivity_over_relaxation_time_1e18_per_ohm_m_s": {"600 K": 0.00019, "900 K": 0.012}, "undoped_conductivity_over_relaxation_time_by_axis_1e18_per_ohm_m_s": {"a": {"600 K": 0.0002, "900 K": 0.013}, "c": {"600 K": 0.00016, "900 K": 0.01}}, "undoped_carriers_of_each_sign_per_cm3": {"600 K": 2200000000000000.0, "900 K": 1.5e+17}, "fermi_level_above_the_conduction_band_bottom_eV": {"300 K": [-0.11, -0.05, 0.02, 0.16], "600 K": [-0.28, -0.16, -0.03, 0.14], "900 K": [-0.47, -0.29, -0.11, 0.11]}, "conductivity_mass_in_electron_masses": {"300 K": [0.59, 0.59, 0.6, 0.67], "600 K": [0.64, 0.64, 0.65, 0.71], "900 K": [0.7, 0.7, 0.71, 0.77]}, "seebeck_mass_in_electron_masses": {"300 K": [1.9, 1.9, 1.9, 2.6], "600 K": [2.2, 2.2, 2.2, 2.5], "900 K": [2.3, 2.3, 2.3, 2.4]}, "highest_power_factor_over_relaxation_time_1e10_W_per_m_K2_s": {"300 K": 24, "600 K": 66, "900 K": 100}, "doping_at_that_power_factor_per_cm3": {"300 K": 1e+21, "600 K": 1e+21, "900 K": 1e+21}, "seebeck_coefficient_at_that_power_factor_microvolt_per_K": {"300 K": -75, "600 K": -131, "900 K": -166}, "with_a_coefficient_of_at_least_100_microvolt_per_K": {"highest_power_factor_over_relaxation_time_1e10_W_per_m_K2_s": {"300 K": 21}, "doping_at_that_power_factor_per_cm3": {"300 K": 5e+20}, "seebeck_coefficient_at_that_power_factor_microvolt_per_K": {"300 K": -100}}, "gap_of_these_bands_eV": 1.1}, "structure": {"cell": {"a": 3.17, "c": 12.492}, "sites": [["W", "2c", "1/3", "2/3", 0.25], ["S", "4f", "1/3", "2/3", 0.6249]], "relaxed_in": "r²SCAN+rVV10", "starting_structure": "a measured one from the Crystallography Open Database"}, "ground_state": {"method": "r²SCAN+rVV10", "program": "dft", "energy_above_hull_meV_per_atom": 0, "magnetic_order": "none"}, "notes_on_the_results": {"notes": ["The undoped crystal's own electrons and holes change the coefficient by 10 μV/K or more up to 10¹⁸ per cm³ at 900 K, and the second set's often at heavier doping and lower temperature too. Those values hang on the gap, and on giving electrons and holes the same relaxation time. r²SCAN usually makes a gap too narrow. HSE06 gives these bands a gap of 1.51 eV.", "The bands have a gap of 1.10 eV, against a gap of 1.15 eV without spin–orbit coupling.", "The sums count the calculated bands' states within 1.2 eV of the band edges, with BoltzTraP2's limit on the Fermi function's argument (fd._FD_XMAX) set to 60. For the second set, our script finds the mean squared velocity at each energy in bins of 0.005 meV, on up to eight randomly shifted k-meshes.", "BoltzTraP2 interpolated the bands from 300 k-points that symmetry leaves distinct, and misses further points near the edges by about 1 meV. The crystal's lattice planes lie up to 12.5 Å apart, so each k-point near a band edge was put on a line of 12 across the zone, at right angles to those planes. As a check, the sums were repeated with lines of half as many, and with a Fourier series that is smoother from one line to the next, each time with other random shifts. That changes the given tables of Seebeck coefficients and conductivities by 4% or less, with a coefficient's size taken as at least 86 μV/K and at most 500. Any that it changes by over 5%, or doesn't give, is null, as is an axis's coefficient wherever its conductivity is. So is any mass or power factor that rests on one, or itself changes by over 10%, or whose best doping isn't settled.", "The undoped values hang on the gap, and the coefficient above all on the assumption that electrons and holes have the same relaxation time. At 600 and 900 K the two sets disagree even in its sign, so the bands alone don't settle it. At 600 K they hold only for a perfect crystal, since a real one's defects can outnumber so few carriers. At 300 K so few carriers cross the gap that they aren't given.", "The highest power factor is sought among the dopings of 10¹⁷ to 10²¹ per cm³ that give the coefficient the carriers' own sign, and leave the Fermi level within 0.5 eV of the gap. At 300 and 900 K it is still rising at one of those limits. At 300 K its coefficient is under 100 μV/K in size, so the carriers' own conduction of heat would leave a poor thermoelectric."]}, "run_times": {"this_property": ["r²SCAN single point, 2 runs (6 atoms): 3 s (98 k-points) and 3 s (432 k-points) on 4 vCPUs (AMD EPYC).", "r²SCAN single point with band energies, 3 runs (6 atoms, 98 k-points): from 2 s (bands at 21 k-points) to 6 s (bands at 79 k-points) on 4 vCPUs (AMD EPYC), summing to 11 s.", "r²SCAN+SOC single point with band energies, 3 runs (6 atoms, 98 k-points): from 37 s (bands at 20 k-points) to 2.0 min (bands at 186 k-points) on 4 vCPUs (Intel Xeon), summing to 3.5 min.", "r²SCAN+SOC single point with band energies (6 atoms, 98 k-points, bands at 98 k-points): 13 s on 16 vCPUs (AMD EPYC).", "BoltzTraP2, band interpolation and Boltzmann transport, 3 runs (6 atoms, 6 bands): from 7 s (300 irreducible k-points) to 12 s (198 irreducible k-points) on 4 vCPUs (AMD EPYC), summing to 30 s.", "Together these used 21 vCPU-minutes."]}}